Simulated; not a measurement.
{"formula": "NaPH2Se2", "space_group": "C2/m", "property": "one free layer's structure and bands, and the energy to peel it off the crystal", "method": {"name": "r²SCAN+rVV10, with HSE06 for the gap that is marked so", "program": "dft", "known_error": "In our tests its exfoliation energies lay within the wide scatter of measurements for three crystals and 35% under the one measurement for a fourth, the gaps of 11 monolayers were on average a fifth narrower than tunnelling spectra give on a substrate (which itself narrows them), and the ionisation energies of three dichalcogenides were within 0.15 eV of the usual values on a substrate, so that with the narrow gaps their affinities came out 0.4 to 0.6 eV too large, while wide-gap BN's ionisation energy was 1.5 eV too small. Those tests were all without HSE06."}, "notes": ["Here k is in the reciprocal vectors of the layer's cell.", "The layer's values leave out spin–orbit coupling.", "The shortest contact between the crystal's layers is H–H.", "The layer was relaxed with about 14 Å of vacuum between its images, keeping its symmetry, and wasn't tested for distortions or unstable vibrations. Its cell is converged to about 0.3% by its stress, with any steps made between relaxations in fixed cells.", "The space group and the ground state are the bulk crystal's, as are the sizes of the errors in the later notes, though their warnings about the method hold for the layer too.", "The remaining notes are on the crystal's structure and ground state.", "The gap in r²SCAN+rVV10 is typically 20 to 30% too narrow, by our tests."], "caution": "Some of these results are doubtful; see the notes after them.", "structure": {"free_layer": {"layer_group_in_its_standard_setting": "c2/m11", "cell": {"a": 6.258, "b": 6.258, "gamma": 104.36}, "columns": ["element", "x", "y", "height_Å"], "atoms": [["Na", 0.2238, 0.2238, 0.0], ["Na", 0.7762, 0.7762, 0.0], ["P", 0.2629, 0.7371, -1.628], ["P", 0.7371, 0.2629, 1.628], ["H", 0.1934, 0.5237, -2.191], ["H", 0.4763, 0.8066, -2.191], ["H", 0.5237, 0.1934, 2.191], ["H", 0.8066, 0.4763, 2.191], ["Se", 0.0585, 0.9415, -2.328], ["Se", 0.7055, 0.2945, -0.517], ["Se", 0.2945, 0.7055, 0.517], ["Se", 0.9415, 0.0585, 2.328]], "relaxed_in": "r²SCAN+rVV10"}, "bulk_crystal": {"cell": {"a": 9.831, "b": 7.527, "c": 6.675, "beta": 105.79}, "sites": [["Na", "4g", 0, 0.2231, 0], ["P", "4i", 0.313, 0, 0.2596], ["H", "8j", 0.0997, 0.3545, 0.6517], ["Se", "4i", 0.1272, 0, 0.3711], ["Se", "4i", 0.276, 0, 0.9232]], "relaxed_in": "r²SCAN+rVV10", "starting_structure": "a calculated one, made by putting other elements into a structure from the Materials Project or the Crystallography Open Database and relaxing it with the learned potential PET-OMat"}}, "values": {"exfoliation_energy_meV_per_Å2": 16.4, "exfoliation_energy_meV_per_atom": 51, "layer_band_gap_eV": 3.2, "layer_gap_is_direct": null, "layer_least_direct_gap_eV": 3.25, "layer_least_direct_gap_at": "a point near k = (0.36, −0.36)", "layer_band_gap_hse06_eV": 3.79, "layer_ionisation_energy_eV": 5.86, "layer_electron_affinity_eV": 2.66, "layer_magnetic_order": "none", "layer_thickness_between_outermost_nuclei_Å": 4.66, "layer_strain_when_freed_percent": {"least": 0.6, "greatest": 2.0}, "layer_spacing_in_the_crystal_Å": 6.42, "shortest_contact_between_layers_Å": 2.4}, "ground_state": {"method": "r²SCAN+rVV10", "program": "dft", "energy_above_hull_meV_per_atom": 6, "magnetic_order": "none"}, "notes_on_the_results": {"notes": ["The layer's gap comes out indirect, with its valence top at k = (0.5, −0.5) and its conduction bottom at a point near k = (0.33, −0.33), but by under 0.1 eV, too little for the method to settle.", "In HSE06, by the DFT code, at the same positions and without spin–orbit coupling, the layer's gap is 3.79 eV, direct or nearly so. The crystal's gap in HSE06 is 3.07 eV."]}, "run_times": {"this_property": ["r²SCAN+rVV10 single point, 4 runs (12 atoms): from 11 s (80 k-points) to 15 s (16 k-points, cell with vacuum) on 4 vCPUs (Intel Xeon), summing to 52 s.", "r²SCAN+rVV10 single point, 4 runs (12 atoms, 80 k-points): 5 to 7 s each on 16 vCPUs (Intel Xeon), summing to 24 s.", "r²SCAN+rVV10 relaxation in a fixed cell, 6 runs (12 atoms): from 6 s to 13 s (both of those: 16 k-points, cell with vacuum, 5 steps) on 16 vCPUs, summing to 55 s.", "r²SCAN+rVV10 single point with band energies, 3 runs (12 atoms, 16 k-points, cell with vacuum): from 8 s (bands at 30 k-points) to 20 s (bands at 53 k-points) on 16 vCPUs (Intel Xeon), summing to 44 s.", "HSE06 single point with band energies, 2 runs (12 atoms): 20 s (45 k-points, bands at 4 k-points) and 39 s (9 k-points, bands at 5 k-points, cell with vacuum) on 16 vCPUs (Intel Xeon).", "Together these used 52 vCPU-minutes."]}}